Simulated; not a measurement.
{"formula": "Ba4Sb2O", "space_group": "I4/mmm", "property": "band gap", "method": {"name": "HSE06, without phonons or spin–orbit coupling, but for the values that name the coupling", "program": "dft", "known_error": "In our tests on 150 semiconductors to which it gave 1 to 4 eV, HSE06 missed the measured gap by 0.3 eV on average, and was up to about 1 eV too narrow in ionic ones."}, "notes": ["The change that spin–orbit coupling makes to the gap is from HSE06 made self-consistent with it.", "In our tests on 16 gaps under 4 eV, HSE06 with the coupling was 0.2 eV narrower than measured on average, and it can be 1 eV narrower in an ionic crystal.", "Coordinates of k are in the reciprocal axes of the conventional cell."], "structure": {"cell": {"a": 5.247, "c": 18.236}, "sites": [["Ba", "4c", 0, 0.5, 0], ["Ba", "4e", 0, 0, 0.1704], ["Sb", "4e", 0, 0, 0.3623], ["O", "2a", 0, 0, 0]], "relaxed_in": "r²SCAN+rVV10", "starting_structure": "a calculated one from the Materials Project"}, "values": {"band_gap_eV": 1.16, "gap_type": "direct", "valence_top_at": "zone-boundary point k = (0, 0, 1)", "conduction_bottom_at": "zone-boundary point k = (0, 0, 1)", "least_direct_gap_eV": 1.16, "band_gap_with_spin_orbit_eV": 0.95, "least_direct_gap_with_spin_orbit_eV": 0.95}, "ground_state": {"method": "r²SCAN+rVV10", "program": "dft", "energy_above_hull_meV_per_atom": 0, "band_gap_eV": 0.91, "band_gap_with_spin_orbit_eV": 0.72, "magnetic_order": "none"}, "run_times": {"this_property": ["HSE06 single point with band energies, 2 runs (7 atoms): 25 s (25 k-points, bands at 1 k-point) and 50 s (75 k-points, bands at 3 k-points) on 16 vCPUs (AMD EPYC).", "HSE06+SOC single point with band energies (7 atoms, 25 k-points, bands at 1 k-point): 68 s on 16 vCPUs (AMD EPYC).", "Together these used 38 vCPU-minutes."]}}